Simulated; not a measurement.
{"formula": "YbReO3", "space_group": "Pnma", "property": "band gap", "method": {"name": "HSE06, without phonons or spin–orbit coupling", "program": "dft", "known_error": "In our one test on a magnet of a 4d or 5d metal HSE06's gap was about 2 eV wider than the measured one, and in 44 magnetic insulators of 3d metals it missed by 0.7 eV on average."}, "notes": ["HSE06's band edges were sought on its k-mesh, at points where the ground state's bands lie at or near their edges, and where its own levels pointed to a narrower gap. So a place that symmetry doesn't fix is usually taken from those bands, and is only rough.", "HSE06 with spin–orbit coupling isn't set up here for magnets.", "Spin–orbit coupling, which is left out, may change this gap.", "Coordinates of k are in the reciprocal axes of the conventional cell.", "The remaining notes are on the crystal's structure and ground state.", "r²SCAN binds trivalent Yb too weakly, by about 0.6 eV for each Yb atom beyond its usual error, and divalent YbCl₂ by 0.4, in our tests against measurement.", "r²SCAN puts ytterbium's filled 4f states too high, so the real gap may be much wider than r²SCAN's.", "The magnetic orders were compared without spin–orbit coupling, which is strong on Re, and can change which is lowest.", "r²SCAN can choose the wrong magnetic order, or give one to a crystal that really has none."], "caution": "Some of these results are doubtful; see the notes after them.", "values": {"band_gap_eV": 1.18, "gap_type": "indirect, but nearly direct", "valence_top_at": "near k = (0.02, 0.08, 0.3)", "conduction_bottom_at": "near k = (0.24, 0, 0.25)", "least_direct_gap_eV": 1.2, "least_direct_gap_at": "near k = (0.22, 0, 0.26)", "band_gap_with_spin_orbit_eV": null}, "structure": {"cell": {"a": 5.741, "b": 7.708, "c": 5.278}, "sites": [["Yb", "4c", 0.0707, 0.25, 0.472], ["Re", "4a", 0, 0, 0], ["O", "4c", 0.4616, 0.25, 0.6132], ["O", "8d", 0.2, 0.5543, 0.6897]], "relaxed_in": "r²SCAN", "starting_structure": "a calculated one from the Open Quantum Materials Database"}, "ground_state": {"method": "r²SCAN", "program": "dft", "energy_above_hull_meV_per_atom": 207, "band_gap_eV": 0.23, "band_gap_with_spin_orbit_eV": 0.0, "magnetic_order": "antiferromagnetic"}, "notes_on_the_results": {"notes": ["At their nearest, the two edges' k-points lie 0.26 Å⁻¹ apart.", "HSE06 can hold up moments and open a false gap in a compound of a 4d or 5d metal that is really a metal, as many ruthenates and molybdates are."]}, "run_times": {"this_property": ["HSE06 single point with band energies (20 atoms, 36 k-points, bands at 9 k-points, spin-polarised): 9.1 min on 16 vCPUs (Intel Xeon)."]}}